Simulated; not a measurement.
{"formula": "W3NiB3", "space_group": "Cmcm", "property": "relaxed structure and formation energy", "method": {"name": "r²SCAN", "program": "our DFT code", "known_error": "On alloys and other crystals with few anions or none in our tests, it missed measured formation enthalpies by 0.05 eV per atom and volumes by 1.5% on average."}, "notes": ["A learned potential took the relaxation's first steps, and DFT finished it. No distortion of lower symmetry was looked for, except any that an order of spins or orbitals brings, so the crystal may be unstable against one.", "The values with spin–orbit coupling rest on a further run, with no atom moved. All the others leave it out. In our tests on six compounds, our DFT code and VASP differed by 0.01 eV per atom on average in the coupling's effect on the formation energy.", "The hull is built from a list of measured and predicted phases of these elements, in the same method. Most of those were relaxed by a learned potential and then loosely by DFT, which in a few left the potential's cell as it was.", "In our tests the cohesive energies of 22 transition metals missed by 0.4 eV per atom on average, and a compound carries its elements' errors in proportion.", "The states at the Fermi level are averaged over about 0.1 eV.", "A label such as W1 counts that element's sites, in the structure's order.", "The formation energy is relative to bcc W, ferromagnetic fcc Ni and α-rhombohedral B.", "Our list of phases has no other structure of this formula, so none was compared."], "structure": {"cell": {"a": 3.19, "b": 8.399, "c": 10.73}, "sites": [["W", "4c", 0, 0.0019, 0.25], ["W", "8f", 0, 0.2881, 0.1082], ["Ni", "4a", 0, 0, 0], ["B", "4c", 0, 0.7086, 0.25], ["B", "8f", 0, 0.4122, 0.6037]], "relaxed_in": "r²SCAN", "before_relaxation": {"source": "a calculated one from the Materials Project", "space_group": "Cmcm", "cell": {"a": 3.193, "b": 8.407, "c": 10.738}, "sites": [["W", "4c", 0, 0.002, 0.25], ["W", "8f", 0, 0.2881, 0.1081], ["Ni", "4a", 0, 0, 0], ["B", "4c", 0, 0.7089, 0.25], ["B", "8f", 0, 0.412, 0.6038]]}}, "values": {"formation_energy_eV_per_atom": -0.441, "energy_above_hull_meV_per_atom": 0, "cohesive_energy_eV_per_atom": 7.17, "band_gap_eV": 0.0, "states_at_fermi_level_per_eV_per_atom": 0.28, "unenhanced_sommerfeld_coefficient_mJ_per_K2_per_mol_of_atoms": 0.66, "density_g_per_cm3": 14.85, "volume_Å3_per_atom": 10.27, "magnetic_order": "none", "formation_energy_with_spin_orbit_eV_per_atom": -0.425, "band_gap_with_spin_orbit_eV": 0.0, "states_at_fermi_level_with_spin_orbit_per_eV_per_atom": 0.29, "dimensions_of_bonding": 3, "is_polar": false, "nearest_neighbours_Å": {"B–B": 1.87, "Ni–B": 2.08, "W–B": 2.3}, "neighbours": {"W1": "7 B (4 at 2.35, 2 at 2.36 and 1 at 2.46 Å), 2 Ni at 2.68 Å and 8 W (6 at 2.84 and 2 at 3.19 Å)", "W2": "6 B at 2.30 to 2.52 Å, 3 Ni (2 at 2.66 and 1 at 2.68 Å) and 8 W at 2.84 to 3.19 Å", "Ni": "4 B at 2.08 Å and 8 W (4 at 2.66 and 4 at 2.68 Å)", "B1": "2 B at 1.87 Å (114° apart) and 7 W (4 at 2.30, 2 at 2.36 and 1 at 2.46 Å)", "B2": "1 B at 1.87 Å, 2 Ni at 2.08 Å and 6 W at 2.32 to 2.52 Å"}, "shortest_distances_of_other_pairs_Å": {"Ni–Ni": 3.19}, "lowest_mixture_of_other_formulas": [{"formula": "W2NiB2", "space_group": "Immm", "share_of_atoms": 0.714, "formation_energy_eV_per_atom": -0.455, "structure_is_from": "the Materials Project"}, {"formula": "WB", "space_group": "I4_1/amd", "share_of_atoms": 0.286, "formation_energy_eV_per_atom": -0.379, "structure_is_from": "the Materials Project"}], "energy_above_that_mixture_meV_per_atom": -8}, "notes_on_the_results": {"notes": ["The relaxed crystal is itself among the listed phases, one from the Materials Project, and the Materials Project or the COD lists a sample in its space group.", "No lower state came from starting with parallel or opposed spins.", "Its electrons could fill whole bands, but these overlap the next by at least 1.34 eV."]}, "run_times": {"relaxation_and_ground_state": ["Our DFT code, r²SCAN single point, 2 runs (14 atoms): 11 s (288 k-points, light settings) and 20 s (80 k-points, spin-polarised) on 4 vCPUs (AMD EPYC).", "Our DFT code, r²SCAN single point, 9 runs: from 5 s (14 atoms, 288 k-points, spin-polarised, light settings) to 41 s (28 atoms, 144 k-points, spin-polarised, light settings) on 16 vCPUs, summing to 3.7 min.", "Our DFT code, r²SCAN relaxation (14 atoms, 288 k-points, 6 steps): 23 s on 16 vCPUs (AMD EPYC).", "Our DFT code, r²SCAN single point with band energies (14 atoms, 324 k-points, bands at 269 k-points): 18 s on 16 vCPUs (AMD EPYC).", "Our DFT code, r²SCAN single point with density of states (14 atoms, 180 k-points, 1,440-point k-mesh for the density of states): 14 s on 16 vCPUs (AMD EPYC).", "Our DFT code, r²SCAN+SOC single point with density of states (14 atoms, 180 k-points, 1,440-point k-mesh for the density of states): 2.1 min on 16 vCPUs (AMD EPYC).", "Together these used 1.8 vCPU-hours."]}}